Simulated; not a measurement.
{"formula": "CaPd2P2", "space_group": "I4/mmm", "property": "plasma frequency and Fermi velocity", "method": {"name": "r²SCAN", "program": "The DFT code and BoltzTraP2 26.3.1", "known_error": "In our tests on 28 metals, its plasma frequencies missed the measured ones by 13% in the median and were mostly too high, most of all in the magnets Fe and FeSn, at 1.7 and 2.6 times the measured."}, "notes": ["BoltzTraP2 interpolated the bands from 264 irreducible k-points. The sums over the Fermi surface are at 300 K, without spin–orbit coupling. The plasma frequency is Drude's, unscreened. All electrons are taken to have one mean free path λ, which isn't calculated. Correlations that make electrons heavier are left out."], "caution": "The crystal's structure or ground state is in some doubt; see the notes after the results.", "values": {"plasma_frequency_eV": 5.1, "rms_fermi_velocity_1e5_m_per_s": 6.91, "resistivity_times_mean_free_path_1e-16_ohm_m2": 13.2, "lowest_plasma_frequency_eV": 4.47, "highest_plasma_frequency_eV": 6.17, "resistivity_times_mean_free_path_along_best_axis_1e-16_ohm_m2": 9.64, "resistivity_times_mean_free_path_along_worst_axis_1e-16_ohm_m2": 16.2}, "structure": {"cell": {"a": 4.143, "c": 9.705}, "sites": [["Ca", "2a", 0, 0, 0], ["Pd", "4d", 0, 0.5, 0.25], ["P", "4e", 0, 0, 0.3884]], "relaxed_in": "r²SCAN", "starting_structure": "a calculated one from the Materials Project"}, "ground_state": {"method": "r²SCAN", "program": "dft", "energy_above_hull_meV_per_atom": 0, "magnetic_order": "none"}, "notes_on_the_results": {"notes": ["The plasma frequency is 4.47 eV in the ab plane and 6.17 along c, with a root mean square of 5.10.", "The resistivity times λ is 16.2 × 10⁻¹⁶ Ω m² in the ab plane and 9.64 along c, with a harmonic mean of 13.2.", "The remaining notes are on the crystal's structure and ground state.", "Learned potentials relaxed some other structures of this formula and put them higher, and DFT didn't calculate them, so one may still be lower."]}, "run_times": {"this_property": ["r²SCAN single point with band energies, 3 runs (5 atoms, 512 k-points): from 8 s (bands at 320 k-points) to 15 s (bands at 264 k-points) on 4 vCPUs, summing to 32 s.", "BoltzTraP2, band interpolation and Boltzmann transport, 2 runs (5 atoms, 2 bands): 5 s (264 irreducible k-points) and 6 s (89 irreducible k-points) on 4 vCPUs (Intel Xeon).", "Together these used 2.9 vCPU-minutes."]}}